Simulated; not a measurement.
{"property": "capture of carriers at a defect's level", "host": "α-Al₂O₃", "formula": "Al2O3", "space_group": "R-3c", "defect": "Cr on a site of Al", "symbol": "Cr_Al", "level": "(+1/0)", "series": ["Capture at the levels of Cr_Al in α-Al₂O₃", "Capture at the (+1/0) level of Cr_Al in α-Al₂O₃, alone and with a neighbouring defect", "Capture at the (+1/0) level of defects on a site of Al in α-Al₂O₃", "Capture at the (+1/0) level of Cr on a cation's site, in several hosts"], "method": "Every value is calculated by DFT, and not measured, in our plane-wave PAW DFT code. Each is under its method's name: the screened hybrid HSE06; DD-r²SCAN, which is r²SCAN with a share of 1/ε∞ = 0.322 of unscreened exact exchange; the middle-range hybrid HISS; or plain r²SCAN, whose gap is too narrow. The cell has 190 sites, on r²SCAN's lattice, with one mean-value k-point and smooth cutoffs centred on 510 eV (HSE06 and HISS) and 540 eV (DD-r²SCAN and r²SCAN). Each charge's start came from a search of many sites, shapes and spins in r²SCAN and HSE06. HSE06 relaxed those starts. To find two states that a downhill path joins, one charge's structure is then given the other charge and relaxed. Each method relaxed both states at those spins, and followed each along the line through the minima, with closed shells kept unpolarised. Lower electronic states were searched for at both minima's structures, and not at the other points. The points take a looser SCF tolerance than the default, which moved a test's energy by under 0.2 meV. Where the carrier leaves its orbital on the defect, the difference of the two curves is extended as a straight line. Levels have Kumagai and Oba's correction (Phys. Rev. B 89, 195205), and count from that method's own band edges. The ions beyond the cell are added, as a second vibration that a point charge displaces, to the relaxation energies, Huang–Rhys factors, light, barriers and cross-sections. Cross-sections follow Alkauskas, Yan and Van de Walle (Phys. Rev. B 90, 075202), on each method's anharmonic curves. All take HSE06's electron–phonon coupling with the bands within 26 meV of the edge, uncorrected for the cell's charge, and a point charge's Sommerfeld factor at HSE06's harmonic mean mass. That analysis is by our own code. There is no spin–orbit coupling, dispersion term, vibrational entropy or narrowing of the gap by vibrations.", "lab_check": {"result": "This kind missed most of the marks that were set before it was compared with measurements. Only its levels passed. The figures are HSE06's, mostly for Si, Ge and GaN, and no gate oxide or silicon nitride was checked.", "levels": "Passed in HSE06 and DD-r²SCAN, and missed in the other two. 55 of 57 were found, and missed by 0.13 eV on average (10% of the gap), and by up to 0.67. DD-r²SCAN's missed by 0.13, HISS's by 0.18 and r²SCAN's by 0.28. Differences within a host missed by 0.14 eV, which is 90% of their mean size, though those over 0.2 eV had the right sign in 93% of pairs. The only three in oxides (Ga₂O₃ and ZnO) were all about 0.4 eV too shallow (34 to 71% of their depth). HSE06's gaps of GaN and AlN are 8% too narrow, and the other hybrids' 5 to 16% too wide. Oxides' gaps may be further off.", "relaxation_energies": "Missed. 20 were too large by 0.17 eV on average (53% of the measured mean), as an offset and not a factor, and the other hybrids' were larger still. In GaN about 0.07 eV of that comes from how the measured ones are defined. Changes within a host were good to 28%, and those over 0.1 eV had the right sign in 96% of pairs. Ten phonon energies were 37% too low, largely as they leave out the ions beyond the cell.", "light": "Missed. All 16 energies were too low, by 0.45 eV on average (17%; DD-r²SCAN's missed by 12% and HISS's by 11%) and by up to 1.3 in ZnO, though changes over 0.2 eV within a host all had the right sign. Ten widths in GaN were within 11% on average, but their order was unreliable.", "cross_sections": "Missed badly. 30 of 44 got a value. The 16 that release under three times their relaxation energy were off by a median factor of 10, and by up to 10⁵. The other 14 were off by a median factor of about 6,000, and by up to 10¹⁰ or more, nearly all too low, as were all 7 at attractive centres.", "barriers": "Missed. The cross-sections' own had a value for only 11, which missed by 0.02 eV on average, or as much as their size. Of the 16 classical barriers on the curves, 8 were under 0.1 eV, and the rest were 0.12 to 2.3 eV. So a high barrier or a small cross-section here doesn't show that the real capture is slow."}, "known_error": "A random sample, of 69 levels of 25 defects, was repeated in HSE06 in a cell about twice as large, at one k-point. In gaps over 2 eV the levels moved by 0.3% of the gap on average, the relaxation energies by 1.5% of their mean and the barriers by 5% of theirs. In narrower gaps those were 1.3%, 7% and 27%, the last mostly in a few cases. Cross-sections typically moved under twofold, but at worst by over 10⁵ (in Ge). By the later, fuller set of those repeats, about one in nine distances between the minima, and one in seven Huang–Rhys factors, moved by 10% or more. Searching 26 crossings in all coordinates changed their barriers by about 20% of their mean, and lowered 5 by over 0.1 eV. In a small cell, VASP's HSE06 repeated 172 sums of the two relaxation energies to 0.3% of their mean in the wider gaps, and to 0.5% in the narrower. In one more it ended in another electronic state, and was 55% higher. A barrier that rests on an extended curve is rough. Searching 47 defects again, with three times the random moves, found a state that was over 0.1 eV lower at 5 of their 154 stable charges (3%), all in oxides.", "definitions": "Q is the mass-weighted distance along the straight line from the higher charge's minimum (x = 0) to the lower's (x = 1). A charge's relaxation energy is its energy at the other's structure above its own minimum. Its phonon energy is from the cell's curvature along Q about that minimum, and its Huang–Rhys factor counts the phonons in its relaxation. A barrier on the curves is the least classical energy at which the two states meet, with the carrier at its band's edge. Tunnelling or a crossing off the line can make a real activation energy far lower, and a repulsive centre's field adds to it. Marcus's is (released − λ)²/4λ, for the mean relaxation energy λ, where the two are within twofold. A capture is inverted if it releases more than the final charge's relaxation energy. Light's energies are vertical ones, between the level and that band's edge. They're given where they lie in the gap and both charges keep the carrier on the defect, and don't show that it glows. A width is at half height, for a Gaussian. It takes one vibration along the line for all those in the cell, and so is narrower than they would give wherever soft and stiff ones both take part. A cross-section is for direct capture by many phonons alone, into one final structure, and is the coefficient over √(3kT/m), with the density-of-states mass. It leaves out capture through excited or hydrogen-like states, other vibrations, Auger capture and light, so a real one can be far larger. The carrier is taken to be in its band, though many oxides trap holes by themselves. A host's atom between the sites, with an empty site beside it, has sometimes just swung aside by about 1 Å, with its bonds whole. A small v is a vacancy.", "band_gap_eV": {"HSE06": 8.11, "DD-r²SCAN": 10.15, "HISS": 9.45, "r²SCAN": 7.15}, "level_above_valence_band_eV": {"HSE06": 1.49, "DD-r²SCAN": 1.94, "HISS": 1.67, "r²SCAN": 1.1}, "distance_between_the_minima_u½Å": {"HSE06": 0.94, "DD-r²SCAN": 0.97, "HISS": 0.96, "r²SCAN": 0.9}, "longest_move_of_an_atom_Å": {"HSE06": 0.09, "DD-r²SCAN": 0.09, "HISS": 0.09, "r²SCAN": 0.08}, "part_of_each_relaxation_energy_from_ions_beyond_the_cell_eV": 0.39, "states": [{"charge": 1, "net_spin_μB": 2, "structure_in_HSE06": "One Cr lies on a 6-fold site of Al, with 6 O at 1.85 to 1.96 Å.", "relaxation_energy_eV": {"HSE06": 1.09, "DD-r²SCAN": 1.18, "HISS": 1.18, "r²SCAN": 0.99}, "phonon_energy_meV": {"HSE06": 83, "DD-r²SCAN": 85, "HISS": 85, "r²SCAN": 80}, "Huang_Rhys_factor": {"HSE06": 12.0, "DD-r²SCAN": 13.0, "HISS": 13.0, "r²SCAN": 11.0}}, {"charge": 0, "net_spin_μB": 3, "structure_in_HSE06": "One Cr lies on a 6-fold site of Al, with 6 O at 1.94 to 1.99 Å.", "relaxation_energy_eV": {"HSE06": 1.16, "DD-r²SCAN": 1.24, "HISS": 1.24, "r²SCAN": 1.07}, "phonon_energy_meV": {"HSE06": 84, "DD-r²SCAN": 86, "HISS": 86, "r²SCAN": 83}, "Huang_Rhys_factor": {"HSE06": 13.0, "DD-r²SCAN": 14.0, "HISS": 13.0, "r²SCAN": 12.0}}], "electron_capture": {"reaction": "Cr_Al(+1) + e⁻ → Cr_Al(0)", "centre": "attractive", "energy_released_eV": {"HSE06": 6.62, "DD-r²SCAN": 8.21, "HISS": 7.78, "r²SCAN": 6.06}, "barrier_on_the_curves_eV": {"HSE06": "over 2.5", "DD-r²SCAN": "over 2.5", "HISS": "over 2.5", "r²SCAN": "over 2.5"}, "Marcus's_barrier_eV": {"HSE06": "over 2.5", "DD-r²SCAN": "over 2.5", "HISS": "over 2.5", "r²SCAN": "over 2.5"}, "emitted_light_eV": {"HSE06": 5.46, "DD-r²SCAN": 6.97, "HISS": 6.54, "r²SCAN": 4.98}, "its_width_at_0_K_eV": {"HSE06": 0.78, "DD-r²SCAN": 0.82, "HISS": 0.82, "r²SCAN": 0.75}, "absorbed_light_that_frees_the_carrier_eV": {"HSE06": 7.71, "DD-r²SCAN": 9.39, "HISS": 8.96, "r²SCAN": 7.04}, "doubts_on_the_cross_section": "In HSE06 the capture releases over three times its relaxation energy, where one vibration gives far too little, and other routes usually take over. An attractive centre often captures much faster through its hydrogen-like states.", "direct_multiphonon_cross_section_at_300_K_cm²": {"HSE06": "under 1e-24", "DD-r²SCAN": "under 1e-24", "HISS": "under 1e-24", "r²SCAN": "under 1e-24"}, "in_HSE06": {"coupling_eV_per_u½Å": 0.0092, "coupling_taken_at": "Cr_Al(0)", "Sommerfeld_factor_at_300_K": 10.0}}, "hole_capture": {"reaction": "Cr_Al(0) + h⁺ → Cr_Al(+1)", "centre": "neutral", "energy_released_eV": {"HSE06": 1.49, "DD-r²SCAN": 1.94, "HISS": 1.67, "r²SCAN": 1.1}, "barrier_rests_on_an_extended_curve_in": "r²SCAN", "barrier_on_the_curves_eV": {"HSE06": 0.04, "HISS": 0.05, "r²SCAN": 0.0}, "Marcus's_barrier_eV": {"HSE06": 0.03, "DD-r²SCAN": 0.11, "HISS": 0.04, "r²SCAN": 0.0}, "emitted_light_eV": {"HSE06": 0.4, "DD-r²SCAN": 0.76, "HISS": 0.49, "r²SCAN": 0.11}, "absorbed_light_that_frees_the_carrier_eV": {"HSE06": 2.65, "DD-r²SCAN": 3.18, "HISS": 2.91, "r²SCAN": 2.17}, "direct_multiphonon_cross_section_at_300_K_cm²": {"HSE06": 1.3e-16, "DD-r²SCAN": 3.3e-17, "HISS": 1.1e-16, "r²SCAN": 2.2e-16}, "its_range_among_the_hybrids_in_decades": 0.6, "in_HSE06": {"coupling_eV_per_u½Å": 0.01, "coupling_taken_at": "Cr_Al(+1)", "Sommerfeld_factor_at_300_K": 1.0, "coefficient_at_300_K_cm³_per_s": 1.1e-09, "cross_section_cm²": {"150 K": 1.8e-16, "450 K": 1.1e-16}, "its_activation_energy_near_300_K_eV": -0.01}}, "agreement_between_methods": {"the_level_lies": {"in the gap's lower half": "HSE06, DD-r²SCAN, HISS and r²SCAN"}, "the_lower_barrier_on_the_curves_is": {"the hole's": "HSE06, DD-r²SCAN, HISS and r²SCAN"}, "the_electron's_capture_is": {"inverted": "HSE06, DD-r²SCAN, HISS and r²SCAN"}, "the_hole's_capture_is": {"inverted": "HSE06, DD-r²SCAN, HISS and r²SCAN"}, "range_of_λ_among_the_hybrids_as_percent_of_its_mean": 7}, "atoms_in_HSE06": {"orbital_that_takes_the_carrier": "By Löwdin's projections at x = 0.5 and one k-point, which can make like atoms differ, it has 76% on Cr1 (mostly d), and 0% on the half of the atoms that is furthest from the defect.", "bonds_and_near_distances_that_change_most_Å_from_+1_to_0": ["O1–Al2 2.028 → 1.934", "O2–Al1 2.027 → 1.934", "O3–Al3 2.027 → 1.934", "O1–Cr1 1.848 → 1.940", "O2–Cr1 1.848 → 1.941", "O3–Cr1 1.849 → 1.940"], "columns": "atom | place at x = 0, in Å from the defect's middle | move to x = 1, in Å | moments at x = 0 and 1, in μB | Bader charges likewise", "nearest_atoms": ["Cr1 | 0.00 0.00 0.00 | 0.00 0.00 -0.02 | 1.86 2.71 | 2.17 1.90", "O1 | 1.64 -0.09 0.86 | 0.08 -0.03 0.03 | 0.02 0.04 | -1.49 -1.61", "O2 | -0.74 1.46 0.86 | -0.01 0.09 0.03 | 0.02 0.04 | -1.49 -1.61", "O3 | -0.89 -1.37 0.86 | -0.07 -0.05 0.03 | 0.02 0.04 | -1.49 -1.61", "O4 | 0.72 1.27 -1.31 | 0.01 0.02 -0.03 | 0.01 0.02 | -1.57 -1.62", "O5 | -1.46 -0.01 -1.31 | -0.03 0.00 -0.03 | 0.01 0.02 | -1.57 -1.62", "O6 | 0.74 -1.26 -1.31 | 0.01 -0.02 -0.03 | 0.01 0.02 | -1.57 -1.62", "Al1 | 0.01 2.77 2.21 | -0.01 -0.02 -0.02 | 0.00 0.00 | 2.59 2.59", "Al2 | 2.39 -1.39 2.21 | -0.01 0.02 -0.02 | 0.00 0.00 | 2.59 2.59", "Al3 | -2.40 -1.38 2.21 | 0.02 -0.01 -0.02 | 0.00 0.00 | 2.59 2.59"]}, "curves_in_HSE06": {"columns": "x | Q in u½Å | the cell's energy in eV above its own minimum, of Cr_Al(+1) | of Cr_Al(0). Brackets mark a point that the curve leaves out, as one charge's electrons are changing their state there or before it, and a dash one that wasn't obtained.", "points": ["-1.81 | -1.70 | 2.613 | 6.375", "-1.35 | -1.27 | 1.410 | 4.371", "-0.90 | -0.84 | 0.608 | 2.807", "-0.44 | -0.42 | 0.145 | 1.601", "0.00 | 0.00 | 0.000 | 0.761", "0.25 | 0.23 | 0.045 | 0.426", "0.50 | 0.47 | 0.178 | 0.188", "0.75 | 0.70 | 0.397 | 0.047", "1.00 | 0.94 | 0.700 | 0.000", "1.43 | 1.34 | 1.411 | 0.139", "1.90 | 1.78 | (2.184) | 0.599", "2.37 | 2.23 | – | 1.400", "2.87 | 2.70 | – | 2.602"]}, "host_crystal": {"primitive_cell_Å": ["-4.7596 0.0000 0.0000", "2.3798 -4.1219 0.0000", "-2.3798 1.3740 4.3321"], "supercell_matrix": [[-2, -3, -1], [0, 2, -1], [3, 0, -1]], "nearest_image_Å": 12.7, "means_over_directions_in_r²SCAN": {"optical_permittivity": 3.1, "static_permittivity": 10.1, "mean_longitudinal_optical_phonon_meV": 108}, "masses_of_one_band_and_valley_in_HSE06": {"electron": {"density_of_states": 0.38, "harmonic_mean": 0.38}, "hole": {"density_of_states": 2.1, "harmonic_mean": 0.9}}}, "run_times": ["HSE06 relaxation and search for lower electronic states in our DFT code, 3 runs (190 atoms): 21 to 42 s each on one H200.", "HSE06 in our DFT code: both charges' relaxations, the points of both curves, and the searches for lower electronic states (190 atoms): 166 s on one H200.", "HSE06 relaxation of the perfect supercell, and band edges in the primitive cell, in our DFT code (190 atoms): 22 s on one H200.", "HSE06 electron–phonon couplings with the band edges in our DFT code (190 atoms): 133 s on one H200.", "DD-r²SCAN in our DFT code: both charges' relaxations, the points of both curves, and the searches for lower electronic states (190 atoms): 217 s on one H200.", "DD-r²SCAN relaxation of the perfect supercell, and band edges in the primitive cell, in our DFT code (190 atoms): 14 s on one H200.", "HISS in our DFT code: both charges' relaxations, the points of both curves, and the searches for lower electronic states (190 atoms): 226 s on one H200.", "HISS relaxation of the perfect supercell, and band edges in the primitive cell, in our DFT code (190 atoms): 28 s on one H200.", "r²SCAN in our DFT code: both charges' relaxations, the points of both curves, and the searches for lower electronic states (190 atoms): 633 s on 32 vCPUs (Intel Xeon).", "r²SCAN relaxation of the perfect supercell, and band edges in the primitive cell, in our DFT code (190 atoms): 12 s on 32 vCPUs (AMD EPYC)."]}